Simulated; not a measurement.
{"formula": "ScZr2Mn9", "space_group": "C2", "property": "relaxed structure and formation energy", "method": {"name": "r²SCAN", "program": "dft", "known_error": "On magnetic metals in our tests, it missed measured formation enthalpies by 0.08 eV per atom and volumes by 2% on average. Its competing phases and elements may have used any of our builds. Put on one zero, their energies agreed within 0.13 meV per atom in nine of ten, but about one magnetic run in fifty ended in another state."}, "notes": ["A learned potential took the relaxation's first steps, and DFT finished it. No distortion of lower symmetry was looked for, except any that an order of spins or orbitals brings, so the crystal may be unstable against one.", "The hull is built from a list of measured and predicted phases of these elements, in the same method. Most of those were relaxed by a learned potential and then loosely by DFT, which in a few left the potential's cell as it was.", "In our tests the cohesive energies of 22 transition metals missed by 0.4 eV per atom on average, and a compound carries its elements' errors in proportion.", "The states at the Fermi level are averaged over about 0.1 eV.", "A label such as Mn1 counts that element's sites, in the structure's order.", "Our list of phases has no other structure of this formula, so none was compared.", "A non-collinear magnetic order, of which none was calculated, may be lower.", "r²SCAN can give a metal moments that are too large, or that the real one lacks, and can choose the wrong order.", "r²SCAN's large moments on Mn made several metals' volumes over 5% too large in our tests."], "values": {"formation_energy_eV_per_atom": -0.071, "energy_above_hull_meV_per_atom": 54, "cohesive_energy_eV_per_atom": 3.78, "band_gap_eV": 0.0, "states_at_fermi_level_per_eV_per_atom": 0.64, "unenhanced_sommerfeld_coefficient_mJ_per_K2_per_mol_of_atoms": 1.52, "density_g_per_cm3": 6.06, "volume_Å3_per_atom": 16.5, "magnetic_order": "antiferromagnetic", "kind_of_order_is_decided_in_this_method": true, "net_moment_μB_per_formula_unit": 0.0, "dimensions_of_bonding": 3, "is_polar": true, "nearest_neighbours_Å": {"Mn–Mn": 2.51, "Zr–Mn": 2.93, "Sc–Mn": 2.95}, "neighbours": {"Sc": "18 Mn at 2.95 to 3.47 Å and 2 Zr at 3.59 Å", "Zr": "12 Mn at 2.93 to 3.14 Å, 3 Zr (2 at 3.23 and 1 at 3.28 Å) and 1 Sc at 3.59 Å", "Mn1": "6 Mn (2 at 2.52, 2 at 2.59 and 2 at 2.62 Å) and 6 Zr (2 at 3.02, 2 at 3.07 and 2 at 3.14 Å) [icosahedron]", "Mn2, Mn3 and Mn5": "7 Mn at 2.51 to 2.72 Å, 3 Zr at 2.93 to 3.12 Å and 2 Sc at 3.20 to 3.47 Å [icosahedron]", "Mn4": "9 Mn at 2.51 to 3.04 Å and 3 Sc (1 at 2.95, 1 at 3.01 and 1 at 3.09 Å)"}, "lowest_mixture_of_other_formulas": [{"formula": "ZrMn2", "space_group": "P6_3/mmc", "share_of_atoms": 0.5, "formation_energy_eV_per_atom": -0.171, "structure_is_from": "the Materials Project"}, {"formula": "Sc6Mn23", "space_group": "Fm-3m", "share_of_atoms": 0.403, "formation_energy_eV_per_atom": -0.098, "structure_is_by_analogy": true}, {"formula": "Mn", "share_of_atoms": 0.097}], "energy_above_that_mixture_meV_per_atom": 54}, "structure": {"cell": {"a": 9.057, "b": 5.209, "c": 8.896, "beta": 109.4}, "sites": [["Sc", "2a", 0, 0, 0], ["Zr", "4c", 0.1446, 0.9801, 0.4273], ["Mn", "2b", 0, 0.4934, 0.5], ["Mn", "4c", 0.0819, 0.4681, 0.2475], ["Mn", "4c", 0.1624, 0.2183, 0.7463], ["Mn", "4c", 0.1675, 0.5159, 0.9983], ["Mn", "4c", 0.1684, 0.7325, 0.7432]], "relaxed_in": "r²SCAN", "before_relaxation": {"source": "a calculated one from the Alexandria database", "space_group": "R-3m", "cell": {"a": 5.018, "c": 23.361}, "sites": [["Sc", "3a", 0, 0, 0], ["Zr", "6c", 0, 0, 0.1422], ["Mn", "3b", 0, 0, 0.5], ["Mn", "6c", 0, 0, 0.3336], ["Mn", "18h", 0.1653, 0.8347, 0.25]]}}, "notes_on_the_results": {"notes": ["The crystal's relaxation began in space group R-3m with 12 atoms in the primitive cell, and didn't keep that symmetry.", "The formation energy is relative to hcp Sc (ferromagnetic in r²SCAN, unlike the real metal; the moments lower that metal by about 40 meV per Sc atom), ω-Zr (lower in r²SCAN than its usual form) and antiferromagnetic δ-Mn (lower in r²SCAN than its usual form)."]}, "run_times": {"relaxation_and_ground_state": ["The learned potential PET-OMat, first guess at the structure, which DFT may not use (12 atoms): 7 s on 4 vCPUs (Intel Xeon).", "r²SCAN single point, 3 runs (12 atoms, spin-polarised): from 51 s (256 k-points, light settings) to 3.0 min (64 k-points) on 4 vCPUs, summing to 4.7 min.", "r²SCAN single point, 2 runs (spin-polarised, light settings): 1.8 min (12 atoms, 256 k-points) and 4.0 min (24 atoms, 128 k-points) on 16 vCPUs (AMD EPYC).", "r²SCAN relaxation, 19 runs (spin-polarised): from 13 s (12 atoms, 196 k-points, 3 steps) to 3.2 min (24 atoms, 128 k-points, 12 steps) on 16 vCPUs (AMD EPYC), summing to 17 min.", "r²SCAN single point, 22 runs (12 atoms, 256 k-points, light settings): from 11 s to 80 s (spin-polarised) on 4 vCPUs, summing to 11 min.", "r²SCAN single point, 57 runs (spin-polarised): from 13 s (12 atoms, 256 k-points, light settings) to 2.4 min (24 atoms, 240 k-points) on 16 vCPUs (AMD EPYC), summing to 28 min.", "r²SCAN single point, with its SCF unconverged (12 atoms, 256 k-points, spin-polarised, light settings): 3.7 min on 4 vCPUs (AMD EPYC).", "r²SCAN single point with band energies (24 atoms, 240 k-points, bands at 184 k-points, spin-polarised): 3.1 min on 16 vCPUs (AMD EPYC).", "Together these used 16 vCPU-hours."]}}